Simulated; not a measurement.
{"formula": "Al", "space_group": "Fm-3m", "property": "the elastic constants, and the bulk, shear and Young's moduli", "method": {"name": "small strains, starting from the crystal as relaxed in r²SCAN", "program": "our DFT code", "run_in": "r²SCAN", "as_run": ["Our DFT code strained the relaxed crystal, in r²SCAN."], "in_general": "The cell is strained slightly along each independent direction, its atoms are relaxed, and the elastic constants are read from the stresses, in the ground state's own method and magnetic order. The moduli are Hill's means for a dense polycrystal at 0 K. They say how a perfect crystal gives at first, and nothing of when it yields or breaks. Our DFT code, VASP or ABINIT gives the forces and stresses, and our own scripts fit the constants to them. Outside our DFT code they also relax the atoms, and they correct VASP's stress for its cutoff."}, "notes": ["Our DFT code strained the relaxed crystal, in r²SCAN."], "values": {"bulk_modulus_in_GPa": 94, "shear_modulus_in_GPa": 43, "Young's_modulus_in_GPa": 113}, "structure": {"cell": {"a": 3.993}, "sites": [["Al", "4a", 0, 0, 0]], "relaxed_in": "r²SCAN", "starting_structure": "a measured one from the Crystallography Open Database"}, "notes_on_the_results": {"notes": ["Elastic constants in GPa (atoms relaxed under strains of about 2%): C₁₁ = 144, C₁₂ = 68.1, C₄₄ = 47.4.", "A polycrystal, by Hill's mean: bulk modulus 93.5 GPa, shear modulus 43.4 GPa, Young's modulus 113 GPa, Poisson's ratio 0.30."]}, "run_times": {"this_calculation": ["Our DFT code, r²SCAN relaxation in a fixed cell for the elastic constants, 2 runs (1 atom, 29×29×29 k-mesh, 1 step): 5 to 9 s each on 16 vCPUs."]}}